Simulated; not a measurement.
{"case": "Te in place of Si at the interface of C54-TiSi₂(111) on Si(001)", "method": "The results below are calculated by density functional theory, and not measured. Each follows the name of its functional. The learned potential PET-MAD relaxed 301 starting structures. From its lowest, undistorted sites and displacements of the best, r²SCAN in our DFT code (PAW, 500 eV, Gaussian smearing of 0.1 eV) relaxed 30 to 0.02 eV/Å on a shifted 3×2 k-mesh, and gave the listed sites' values on 6×4. The slab has a dipole correction. Its two ends are held, at the distance that PET-MAD's relaxation or else the clean cell gave, unless r²SCAN's stress across it was over 0.3 GPa and so reset that. HSE06, also in our DFT code, ran on the whole cell at r²SCAN's structures. Its value is its difference from r²SCAN on 3×2, added to r²SCAN's. Taking that on 2×1 instead moves the energies and shifts that are given by up to 0.02 eV. For 4 of HSE06's sites our DFT code warned that a state with a gap or unpaired electrons might lie lower, which wasn't pursued. Band edges are the bulk crystal's in the same functional, placed in the cell by the potential at its atoms. For the lower density, only each region's lowest site, and any undistorted rival of a distorted one, were relaxed again by r²SCAN in a wider cell, with spin where they had it and values on 3×3. The meshes leave a change of under about 0.03 eV between the densities unresolved. A site has spin only where a moment is given. Nothing has spin–orbit coupling.", "check_against_measurements": "This method failed its check against measurements: r²SCAN missed 14 segregation and partition energies at silicides and germanides by 0.46 eV (root mean square), against 0.28 eV for guessing zero, though nearly all of those rest on one study each and about half weren't at equilibrium. Its shifts at the lowest site missed 22 measured changes in the effective barrier, mostly at unknown densities of dopant, by 0.26 eV, against 0.29 eV for guessing no change, and had the right sign for only 11 of the 15 that were 0.1 eV or more. No measurement tested the segregation energy from the semiconductor's interior, which site is lowest, the barriers themselves, or any value in HSE06 or at the lower density.", "numerical_checks": "In 24 cases at contacts, r²SCAN single points in VASP came within 0.08 eV of our DFT code's for one segregation energy each and any shift, and a finer k-mesh moved those by up to 0.04 eV. A longer search found no lower site for that energy but for a form of Se in Si that only a dense sheet can take. A slab thinner by a fifth moved four dopants' energies at one contact by up to 0.07 eV from the semiconductor's interior and 0.13 eV from the metal's.", "limits": "This is one ordered interface at 0 K, with one dopant atom in each cell. It has no steps, dislocations, vacancies, clusters or second phases, which can dominate a real sample, and nothing tests whether so much of the dopant would dissolve.", "interface": "Calculated figures here are r²SCAN's, unless another method is named. C54-TiSi₂ (space group Fddd, with a = 8.23, b = 4.78 and c = 8.52 Å before straining) is laid with its (111) face on Si(001), and its [1 0 −1] direction along the semiconductor's [1 1 0]. The semiconductor has r²SCAN's own lattice, and the contact is strained to fit it, by −2.5% along that direction and +1.2% across it, with a shear strain of 1.3%. That leaves it under a mean compression of 1.7 GPa, which a relaxed film lacks. That stress raises a dopant's energy inside the contact by about 0.05 eV for each 5 Å³ that it adds, and does the opposite for one that shrinks the crystal. This orientation was picked because it fits a small cell, and needn't be the one in which a real film grows. The Si ends in a plane of 6 Si, with 2 bonds between those atoms. The next plane has 1 Si, and the one over it 4 Ti and 3 Si. At the interface, 1 Si lies off the contact's own sites, and is counted with it. The bonds from the semiconductor to the contact, up to 1.2 times the sum of the covalent radii, are 19 Si–Ti of 2.52 to 3.12 Å and 5 Si–Si of 2.36 to 2.57 Å. The slab has 30 Å of the semiconductor under 16 Å of the contact. The contact's far face is held on the strained crystal's sites, and is bare. Hydrogen closes every bond of the semiconductor's far face. The learned potential PET-MAD searched over where each crystal ends and how the two lie, with single atoms of Ti and Si added or removed, and r²SCAN relaxed 10 of its lowest structures. The lowest of those was taken. Short anneals with that potential then found no lower arrangement of the same atoms. The search may have missed a lower structure, and kept only abrupt ones, so any mixing or further reaction of the two crystals is left out. The structure wasn't compared with a measured one.", "definitions": "The segregation energy is that of the cell with Te on the lowest site found at the interface, less that with it on the lowest found in one side's interior, both in place of Si. It is negative where the dopant prefers the interface, which reaches from about 4.0 Å under the boundary to 3.9 Å over it. The boundary is the height at which Si, below, meets C54-TiSi₂. The energies in sites count from that lowest site at the interface. Every cell is neutral and has one dopant, so in an interior too the dopants form a sheet. Its carriers can pass to the other side, 1 to 2 nm away, so that reference isn't a bulk crystal's at a set Fermi level. The shift is the doped cell's barrier for electrons less the clean cell's, from the electrostatic potential at the deep atoms of each side, so that it includes any band bending in the first 1 to 2 nm. The barrier for holes changes by as much the other way. A barrier lies between the Fermi level and a band edge of bulk Si, and is negative where the Fermi level is in that band. Te was also tried in place of Ti or as an interstitial, with DFT only where the potential put that near the lowest. Sites that replace different atoms are compared at the chemical potentials that the crystals Si and TiSi₂ set.", "warnings": ["Some of these results are doubtful; see the notes after them."], "dopant_density_in_1e14_per_cm2": 1.12, "segregation_energy_eV": {"from the interior of Si": {"r2SCAN": -1.95, "HSE06": -2.07}, "from the interior of C54-TiSi₂": {"r2SCAN": -1.27, "HSE06": -1.2}}, "electron_barrier_shift_eV": {"r2SCAN": -0.09, "HSE06": -0.12}, "lowest_site_at_the_interface": {"relaxed_in": "r2SCAN", "place": "the first atomic layer of Si", "sort": "in place of Si", "height_over_the_boundary_A": -0.6, "neighbours": "2 Si at 2.58 to 2.74 Å and 3 Ti at 2.72 to 3.05 Å", "replaces_atom": 130, "largest_move_of_another_atom_A": 1.3}, "partition_energy_eV": {"inside C54-TiSi₂ less inside Si": {"r2SCAN": -0.68, "HSE06": -0.88}}, "barriers_eV": {"r2SCAN": {"clean": {"for electrons": 0.34, "for holes": 0.44}, "doped": {"for electrons": 0.25, "for holes": 0.53}}, "HSE06": {"clean": {"for electrons": 0.49, "for holes": 0.66}, "doped": {"for electrons": 0.37, "for holes": 0.78}}}, "at_a_lower_density_in_r2SCAN": {"dopant_density_in_1e14_per_cm2": 0.56, "segregation_energy_eV": {"from the interior of Si": -2.05, "from the interior of C54-TiSi₂": -1.25}, "electron_barrier_shift_eV": -0.04, "neighbours_at_the_interface": "2 Si at 2.58 to 2.74 Å and 3 Ti at 2.71 to 3.09 Å"}, "sites": [{"relaxed_in": "r2SCAN", "place": "the interior of Si", "sort": "in place of Si", "height_over_the_boundary_A": -14.2, "neighbours": "4 Si at 2.62 to 2.78 Å", "replaces_atom": 87, "counts_as_the_interface": false, "energy_eV": {"r2SCAN": 1.95, "HSE06": 2.07}, "raises_the_upper_ends_levels_against_the_lowers_by_eV": {"r2SCAN": 0.37}}, {"relaxed_in": "r2SCAN", "place": "the seventh atomic layer of Si", "sort": "in place of Si", "height_over_the_boundary_A": -8.8, "neighbours": "4 Si at 2.61 to 2.77 Å", "replaces_atom": 91, "counts_as_the_interface": false, "energy_eV": {"r2SCAN": 1.85}, "raises_the_upper_ends_levels_against_the_lowers_by_eV": {"r2SCAN": 0.34}}, {"relaxed_in": "r2SCAN", "place": "the third atomic layer of Si", "sort": "in place of Si", "height_over_the_boundary_A": -3.3, "neighbours": "3 Si at 2.55 to 2.66 Å", "replaces_atom": 128, "largest_move_of_another_atom_A": 1.0, "counts_as_the_interface": true, "energy_eV": {"r2SCAN": 0.45, "HSE06": 0.35}, "electron_barrier_shift_eV": {"r2SCAN": -0.23, "HSE06": -0.29}}, {"relaxed_in": "r2SCAN", "place": "the second atomic layer of Si", "sort": "in place of Si", "height_over_the_boundary_A": -2.0, "neighbours": "4 Si at 2.56 to 2.86 Å", "replaces_atom": 129, "counts_as_the_interface": true, "energy_eV": {"r2SCAN": 0.77}, "electron_barrier_shift_eV": {"r2SCAN": -0.15}}, {"relaxed_in": "r2SCAN", "place": "the second atomic layer of Si", "sort": "in place of Si", "height_over_the_boundary_A": -2.0, "neighbours": "3 Si at 2.57 to 2.87 Å and 1 Ti at 2.88 Å", "replaces_atom": 141, "largest_move_of_another_atom_A": 0.6, "counts_as_the_interface": true, "energy_eV": {"r2SCAN": 0.35}, "electron_barrier_shift_eV": {"r2SCAN": -0.17}}, {"relaxed_in": "r2SCAN", "place": "the first atomic layer of Si", "sort": "in place of Si", "height_over_the_boundary_A": -0.8, "neighbours": "1 Si at 2.55 Å and 2 Ti at 2.74 to 2.80 Å", "replaces_atom": 146, "an_atom_beside_it_bonds_to_one_beside_its_copy_in_the_next_cell": true, "largest_move_of_another_atom_A": 0.9, "counts_as_the_interface": true, "energy_eV": {"r2SCAN": 0.2}, "electron_barrier_shift_eV": {"r2SCAN": null}}, {"relaxed_in": "r2SCAN", "place": "the first atomic layer of Si", "sort": "in place of Si", "height_over_the_boundary_A": -0.6, "neighbours": "2 Si at 2.58 to 2.74 Å and 3 Ti at 2.72 to 3.05 Å", "replaces_atom": 130, "largest_move_of_another_atom_A": 1.3, "counts_as_the_interface": true, "energy_eV": {"r2SCAN": 0.0, "HSE06": 0.0}, "electron_barrier_shift_eV": {"r2SCAN": -0.09, "HSE06": -0.12}}, {"relaxed_in": "r2SCAN", "place": "the second atomic layer of C54-TiSi₂", "sort": "in place of Si", "height_over_the_boundary_A": 0.3, "neighbours": "4 Ti at 2.66 to 3.02 Å and 2 Si at 2.82 to 2.83 Å", "replaces_atom": 164, "moved_off_that_site_A": 0.4, "counts_as_the_interface": true, "energy_eV": {"r2SCAN": 0.25}, "electron_barrier_shift_eV": {"r2SCAN": 0.02}}, {"relaxed_in": "r2SCAN", "place": "the interior of C54-TiSi₂", "sort": "in place of Si", "height_over_the_boundary_A": 6.8, "neighbours": "5 Ti at 2.60 to 2.85 Å and 3 Si at 2.69 to 2.81 Å", "replaces_atom": 191, "counts_as_the_interface": false, "energy_eV": {"r2SCAN": 1.3}}, {"relaxed_in": "r2SCAN", "place": "the interior of C54-TiSi₂", "sort": "in place of Si", "height_over_the_boundary_A": 8.0, "neighbours": "5 Ti at 2.58 to 2.83 Å and 3 Si at 2.71 to 2.81 Å", "replaces_atom": 228, "counts_as_the_interface": false, "energy_eV": {"r2SCAN": 1.27, "HSE06": 1.2}}], "change_in_an_electrons_potential_energy": {"about": "In r²SCAN, with the dopant on that lowest site: the median over the other atoms in slices of 4 Å, against the deep atoms of Si.", "height_over_the_boundary_A": [-30, -26, -22, -18, -14, -10, -6, -2, 2, 6, 10, 14], "eV": [0.0, 0.0, 0.0, 0.0, 0.0, 0.0, -0.01, 0.0, 0.08, 0.08, 0.09, 0.09]}, "why_null": ["For a shift in sites: a site's form may exist only in a dense sheet, and no wider cell bore it out."], "structures": {"about": "Cartesian positions in Å, both relaxed in r²SCAN. The doped one has the lowest site at the interface, and began from PET-MAD's relaxed structure. Atoms count from 1.", "cell": [[7.6993, 0.0, 0.0], [0.0, 11.5489, 0.0], [0.0, 0.0, 60.6625]], "boundary_z": 38.3, "held_atoms": [1, 2, 9, 10, 17, 18, 25, 26, 33, 34, 41, 42, 49, 50, 51, 52, 53, 54, 55, 56, 57, 58, 59, 60, 203, 204, 205, 206, 219, 220, 221, 222, 235, 236, 237, 238, 251, 252, 253, 254], "clean": ["Si 1.613 9.619 7.873", "Si 1.961 11.544 9.159", "Si 3.881 7.694 10.517", "Si 3.844 9.618 11.877", "Si 5.769 5.768 13.237", "Si 5.772 7.693 14.598", "Si 7.697 3.843 15.958", "Si 7.697 5.767 17.319", "Si 1.613 1.920 7.873", "Si 1.961 3.844 9.159", "Si 3.881 11.543 10.518", "Si 3.844 1.919 11.877", "Si 5.769 9.618 13.237", "Si 5.772 11.542 14.598", "Si 7.697 7.692 15.958", "Si 7.697 9.617 17.319", "Si 1.613 5.769 7.873", "Si 1.961 7.694 9.159", "Si 3.881 3.844 10.517", "Si 3.844 5.769 11.877", "Si 5.769 1.918 13.237", "Si 5.772 3.843 14.597", "Si 7.697 11.542 15.958", "Si 7.697 1.918 17.319", "Si 5.462 9.619 7.874", "Si 5.810 11.544 9.159", "Si 0.032 7.694 10.517", "Si 7.694 9.618 11.877", "Si 1.920 5.768 13.237", "Si 1.922 7.693 14.597", "Si 3.847 3.843 15.957", "Si 3.847 5.767 17.319", "Si 5.462 1.920 7.873", "Si 5.811 3.844 9.159", "Si 0.032 11.543 10.517", "Si 7.694 1.919 11.877", "Si 1.920 9.618 13.237", "Si 1.922 11.542 14.597", "Si 3.847 7.692 15.958", "Si 3.847 9.617 17.319", "Si 5.462 5.769 7.874", "Si 5.810 7.694 9.159", "Si 0.032 3.844 10.517", "Si 7.694 5.769 11.877", "Si 1.920 1.918 13.237", "Si 1.922 3.843 14.597", "Si 3.847 11.542 15.958", "Si 3.847 1.918 17.318", "H 0.140 9.620 7.670", "H 2.180 9.618 6.500", "H 0.139 1.919 7.671", "H 2.179 1.920 6.500", "H 0.139 5.769 7.670", "H 2.180 5.769 6.500", "H 6.028 9.619 6.500", "H 3.989 9.619 7.672", "H 3.989 1.919 7.672", "H 6.028 1.919 6.500", "H 6.028 5.769 6.500", "H 3.989 5.769 7.673", "Si 1.922 1.918 18.679", "Si 1.922 3.842 20.042", "Si 3.847 11.541 21.400", "Si 3.848 1.915 22.763", "Si 5.773 9.617 24.120", "Si 5.771 11.537 25.488", "Si 7.699 7.697 26.848", "Si 7.698 9.619 28.219", "Si 1.932 5.773 29.555", "Si 1.918 7.683 30.941", "Si 3.842 3.825 32.275", "Si 1.922 5.766 18.680", "Si 1.922 7.691 20.041", "Si 3.847 3.842 21.404", "Si 3.848 5.766 22.766", "Si 5.772 1.914 24.126", "Si 5.774 3.837 25.489", "Si 7.696 11.537 26.847", "Si 0.001 1.908 28.211", "Si 1.924 9.614 29.587", "Si 1.938 11.531 30.966", "Si 3.855 7.686 32.285", "Si 1.922 9.616 18.680", "Si 1.923 11.542 20.039", "Si 3.847 7.690 21.402", "Si 3.847 9.617 22.761", "Si 5.773 5.765 24.128", "Si 5.775 7.696 25.483", "Si 0.002 3.836 26.849", "Si 0.001 5.767 28.201", "Si 1.923 1.901 29.579", "Si 1.928 3.847 30.904", "Si 3.872 0.005 32.345", "Si 5.771 1.918 18.679", "Si 5.771 3.842 20.041", "Si 7.696 11.542 21.398", "Si 7.696 1.914 22.763", "Si 1.921 9.619 24.119", "Si 1.923 11.538 25.488", "Si 3.843 7.698 26.831", "Si 3.843 9.607 28.213", "Si 5.761 5.772 29.539", "Si 5.775 7.672 30.925", "Si 7.695 3.896 32.238", "Si 5.772 5.767 18.680", "Si 5.772 7.691 20.041", "Si 7.696 3.840 21.403", "Si 7.696 5.765 22.763", "Si 1.922 1.913 24.123", "Si 1.921 3.838 25.482", "Si 3.847 11.536 26.853", "Si 3.846 1.913 28.212", "Si 5.768 9.608 29.574", "Si 5.761 11.537 30.927", "Si 7.689 7.646 32.308", "Si 5.771 9.616 18.679", "Si 5.771 11.542 20.038", "Si 7.696 7.691 21.402", "Si 7.696 9.619 22.759", "Si 1.921 5.765 24.123", "Si 1.918 7.695 25.477", "Si 3.844 3.836 26.844", "Si 3.842 5.775 28.182", "Si 5.775 1.917 29.570", "Si 5.760 3.863 30.905", "Si 7.678 11.518 32.282", "Si 3.830 5.750 33.620", "Si 5.869 1.981 35.017", "Si 5.734 3.862 36.501", "Si 0.124 11.241 37.838", "Si 3.899 9.591 33.672", "Si 5.705 5.711 35.012", "Si 5.696 7.583 36.441", "Si 7.649 4.513 37.838", "Si 3.860 1.950 33.712", "Si 5.806 9.567 35.093", "Si 5.909 0.021 36.325", "Si 0.091 7.155 37.721", "Si 0.005 5.739 33.724", "Si 1.812 1.990 34.929", "Si 1.864 3.818 36.444", "Si 3.823 0.622 37.142", "Si 7.676 9.575 33.644", "Si 1.980 5.737 35.074", "Si 1.965 7.712 36.377", "Si 3.824 2.926 37.617", "Si 7.666 1.963 33.528", "Si 1.930 9.582 34.946", "Si 1.792 0.007 36.178", "Si 3.771 7.650 37.939", "Ti 1.725 3.331 39.183", "Ti 4.665 9.131 40.071", "Si 3.154 7.198 40.528", "Si 3.262 5.378 38.974", "Si 2.482 4.306 41.379", "Ti 2.464 0.499 42.938", "Ti 5.565 6.344 43.834", "Si 4.046 4.374 44.209", "Si 4.740 5.311 41.680", "Si 3.982 2.467 42.602", "Ti 5.539 0.287 39.170", "Ti 0.909 6.141 40.026", "Si 6.990 4.340 40.477", "Si 7.066 2.334 39.066", "Si 6.293 1.379 41.383", "Ti 6.310 9.157 42.975", "Ti 1.717 3.456 43.843", "Si 0.180 1.515 44.238", "Si 0.859 2.430 41.706", "Si 0.127 11.156 42.688", "Ti 1.539 9.011 39.182", "Ti 4.736 3.364 40.068", "Si 3.208 1.419 40.447", "Si 3.116 11.001 39.068", "Si 2.390 10.050 41.391", "Ti 2.454 6.279 42.959", "Ti 5.562 0.557 43.862", "Si 4.027 10.153 44.234", "Si 4.690 11.066 41.708", "Si 3.981 8.251 42.633", "Ti 5.570 6.324 39.160", "Ti 0.888 0.459 40.163", "Si 7.080 10.033 40.670", "Si 6.706 9.175 38.554", "Si 6.286 7.250 41.322", "Ti 6.304 3.389 42.945", "Ti 1.711 9.206 43.854", "Si 0.184 7.255 44.225", "Si 0.868 8.129 41.669", "Si 0.132 5.358 42.611", "Si 3.283 1.521 45.115", "Ti 3.290 9.270 46.703", "Ti 6.403 3.544 47.595", "Si 4.872 1.588 47.964", "Si 5.558 2.528 45.438", "Si 4.819 11.232 46.355", "Si 4.126 10.286 48.872", "Ti 4.119 6.479 50.450", "Ti 7.243 0.750 51.350", "Si 5.714 10.343 51.711", "Si 6.411 11.287 49.181", "Si 5.654 8.439 50.104", "Si 4.971 7.536 52.580", "Ti 4.974 3.731 54.163", "Si 7.246 8.537 52.907", "Si 6.501 5.692 53.809", "Si 7.137 10.178 45.141", "Ti 7.141 6.381 46.703", "Ti 2.553 0.657 47.596", "Si 1.024 10.248 47.968", "Si 1.709 11.179 45.443", "Si 0.969 8.343 46.348", "Si 0.275 7.399 48.870", "Ti 0.271 3.592 50.449", "Ti 3.393 9.412 51.350", "Si 1.865 7.455 51.710", "Si 2.560 8.399 49.181", "Si 1.805 5.549 50.106", "Si 1.121 4.649 52.580", "Ti 1.124 0.843 54.163", "Si 3.396 5.649 52.907", "Si 2.651 2.805 53.809", "Si 3.284 7.298 45.125", "Ti 3.294 3.498 46.695", "Ti 6.403 9.315 47.602", "Si 4.873 7.357 47.967", "Si 5.558 8.289 45.449", "Si 4.818 5.463 46.340", "Si 4.127 4.511 48.867", "Ti 4.120 0.705 50.452", "Ti 7.243 6.523 51.352", "Si 5.715 4.566 51.711", "Si 6.410 5.513 49.181", "Si 5.655 2.664 50.102", "Si 4.971 1.762 52.580", "Ti 4.974 9.505 54.163", "Si 7.246 2.762 52.907", "Si 6.501 11.466 53.809", "Si 7.133 4.417 45.113", "Ti 7.140 0.613 46.700", "Ti 2.555 6.428 47.599", "Si 1.020 4.477 47.970", "Si 1.712 5.407 45.443", "Si 0.973 2.573 46.355", "Si 0.277 1.624 48.869", "Ti 0.271 9.368 50.449", "Ti 3.395 3.637 51.348", "Si 1.866 1.680 51.710", "Si 2.560 2.625 49.179", "Si 1.805 11.325 50.103", "Si 1.121 10.423 52.580", "Ti 1.124 6.618 54.163", "Si 3.396 11.424 52.907", "Si 2.651 8.579 53.809"], "doped": ["Si 1.613 9.619 7.678", "Si 1.961 11.544 8.964", "Si 3.882 7.696 10.326", "Si 3.851 9.621 11.688", "Si 5.777 5.772 13.050", "Si 5.783 7.697 14.413", "Si 7.709 3.849 15.776", "Si 7.713 5.774 17.140", "Si 1.613 1.920 7.679", "Si 1.961 3.844 8.964", "Si 3.882 11.545 10.326", "Si 3.851 1.921 11.688", "Si 5.777 9.622 13.050", "Si 5.783 11.547 14.413", "Si 7.709 7.698 15.776", "Si 7.713 9.623 17.139", "Si 1.613 5.769 7.679", "Si 1.961 7.694 8.964", "Si 3.883 3.846 10.325", "Si 3.851 5.771 11.687", "Si 5.777 1.922 13.050", "Si 5.783 3.848 14.413", "Si 7.709 11.548 15.777", "Si 7.713 1.925 17.139", "Si 5.462 9.619 7.679", "Si 5.810 11.544 8.964", "Si 0.033 7.696 10.325", "Si 7.700 9.621 11.687", "Si 1.927 5.772 13.050", "Si 1.933 7.697 14.413", "Si 3.859 3.849 15.776", "Si 3.863 5.774 17.141", "Si 5.462 1.920 7.679", "Si 5.811 3.844 8.964", "Si 0.033 11.545 10.325", "Si 7.700 1.921 11.688", "Si 1.927 9.622 13.050", "Si 1.933 11.547 14.413", "Si 3.859 7.698 15.776", "Si 3.863 9.623 17.140", "Si 5.462 5.769 7.679", "Si 5.810 7.694 8.964", "Si 0.033 3.846 10.326", "Si 7.700 5.771 11.687", "Si 1.927 1.922 13.050", "Si 1.933 3.848 14.413", "Si 3.859 11.548 15.777", "Si 3.863 1.925 17.139", "H 0.140 9.620 7.475", "H 2.180 9.619 6.305", "H 0.139 1.919 7.476", "H 2.179 1.920 6.306", "H 0.139 5.769 7.476", "H 2.180 5.769 6.306", "H 6.028 9.619 6.306", "H 3.989 9.619 7.478", "H 3.989 1.920 7.477", "H 6.028 1.920 6.306", "H 6.028 5.769 6.306", "H 3.989 5.769 7.478", "Si 1.940 1.926 18.503", "Si 1.943 3.850 19.868", "Si 3.870 11.551 21.227", "Si 3.874 1.925 22.592", "Si 5.799 9.630 23.954", "Si 5.799 11.550 25.325", "Si 7.731 7.712 26.683", "Si 7.733 9.634 28.058", "Si 1.962 5.783 29.394", "Si 1.949 7.692 30.780", "Si 3.883 3.853 32.111", "Si 1.939 5.775 18.504", "Si 1.943 7.700 19.868", "Si 3.870 3.852 21.232", "Si 3.874 5.777 22.596", "Si 5.798 1.925 23.958", "Si 5.803 3.849 25.322", "Si 7.727 11.551 26.685", "Si 0.035 1.924 28.049", "Si 1.958 9.629 29.430", "Si 1.977 11.551 30.807", "Si 3.897 7.675 32.103", "Si 1.939 9.624 18.503", "Si 1.943 11.550 19.865", "Si 3.870 7.701 21.230", "Si 3.873 9.628 22.591", "Si 5.800 5.777 23.961", "Si 5.805 7.708 25.319", "Si 0.035 3.847 26.679", "Si 0.039 5.778 28.030", "Si 1.955 1.921 29.422", "Si 1.956 3.863 30.756", "Si 3.912 0.025 32.185", "Si 5.789 1.926 18.502", "Si 5.793 3.850 19.868", "Si 7.718 11.552 21.227", "Si 7.722 1.924 22.595", "Si 1.949 9.632 23.953", "Si 1.955 11.551 25.325", "Si 3.875 7.712 26.673", "Si 3.880 9.621 28.059", "Si 5.806 5.787 29.372", "Si 5.827 7.680 30.765", "Si 7.728 3.926 32.107", "Si 5.789 5.774 18.504", "Si 5.793 7.700 19.867", "Si 7.719 3.850 21.232", "Si 7.722 5.776 22.595", "Si 1.951 1.924 23.956", "Si 1.955 3.849 25.315", "Si 3.879 11.551 26.696", "Si 3.883 1.930 28.059", "Si 5.808 9.625 29.422", "Si 5.809 11.557 30.779", "Si 7.732 7.659 32.168", "Si 5.789 9.624 18.502", "Si 5.793 11.550 19.864", "Si 7.719 7.701 21.231", "Si 7.722 9.630 22.591", "Si 1.949 5.778 23.957", "Si 1.950 7.709 25.313", "Si 3.877 3.849 26.683", "Si 3.877 5.788 28.025", "Si 5.815 1.937 29.417", "Si 5.805 3.888 30.750", "Si 7.730 11.540 32.141", "Si 3.857 5.764 33.475", "Si 5.910 2.010 34.888", "Si 5.765 3.877 36.377", "Te 0.285 10.953 37.655", "Si 3.954 9.582 33.466", "Si 5.715 5.726 34.883", "Si 5.716 7.606 36.299", "Si 7.698 4.580 37.674", "Si 3.918 1.982 33.549", "Si 5.833 9.549 34.910", "Si 5.803 0.011 36.119", "Si 0.075 7.055 37.450", "Si 0.036 5.766 33.611", "Si 1.873 2.091 34.768", "Si 1.928 3.864 36.355", "Si 3.843 0.657 37.133", "Si 7.737 9.596 33.504", "Si 2.025 5.778 34.960", "Si 2.059 7.744 36.304", "Si 3.885 2.970 37.593", "Si 7.707 1.986 33.392", "Si 2.020 9.562 34.777", "Si 2.025 0.063 35.870", "Si 3.868 7.649 37.876", "Ti 1.696 3.351 39.146", "Ti 4.679 9.072 40.079", "Si 3.166 7.156 40.538", "Si 3.197 5.406 38.930", "Si 2.428 4.315 41.361", "Ti 2.456 0.499 42.912", "Ti 5.550 6.327 43.866", "Si 4.025 4.364 44.224", "Si 4.690 5.276 41.726", "Si 3.955 2.483 42.591", "Ti 5.534 0.427 39.148", "Ti 0.862 6.183 40.009", "Si 7.002 4.326 40.466", "Si 7.024 2.446 39.002", "Si 6.270 1.444 41.346", "Ti 6.300 9.176 42.933", "Ti 1.700 3.451 43.839", "Si 0.170 1.501 44.214", "Si 0.841 2.428 41.686", "Si 0.132 11.150 42.633", "Ti 1.696 8.936 39.118", "Ti 4.706 3.389 40.077", "Si 3.183 1.445 40.417", "Si 3.204 10.995 39.073", "Si 2.380 10.042 41.358", "Ti 2.446 6.275 42.960", "Ti 5.548 0.567 43.833", "Si 4.020 10.159 44.215", "Si 4.660 11.090 41.663", "Si 3.961 8.256 42.630", "Ti 5.525 6.219 39.258", "Ti 0.868 0.484 40.083", "Si 6.922 10.226 40.551", "Si 7.004 8.217 39.362", "Si 6.253 7.144 41.468", "Ti 6.293 3.390 42.946", "Ti 1.697 9.221 43.837", "Si 0.178 7.261 44.228", "Si 0.855 8.141 41.677", "Si 0.118 5.356 42.615", "Si 3.274 1.523 45.097", "Ti 3.284 9.277 46.693", "Ti 6.396 3.544 47.591", "Si 4.868 1.584 47.959", "Si 5.553 2.515 45.440", "Si 4.816 11.235 46.337", "Si 4.121 10.286 48.864", "Ti 4.116 6.479 50.447", "Ti 7.239 0.750 51.345", "Si 5.713 10.341 51.711", "Si 6.405 11.287 49.176", "Si 5.649 8.439 50.098", "Si 4.971 7.536 52.580", "Ti 4.974 3.731 54.163", "Si 7.246 8.537 52.907", "Si 6.501 5.692 53.809", "Si 7.125 10.186 45.110", "Ti 7.134 6.386 46.693", "Ti 2.547 0.658 47.586", "Si 1.016 10.252 47.960", "Si 1.702 11.185 45.427", "Si 0.963 8.351 46.341", "Si 0.269 7.402 48.863", "Ti 0.267 3.592 50.447", "Ti 3.391 9.412 51.347", "Si 1.863 7.454 51.709", "Si 2.556 8.399 49.179", "Si 1.800 5.552 50.101", "Si 1.121 4.649 52.580", "Ti 1.124 0.843 54.163", "Si 3.396 5.649 52.907", "Si 2.651 2.805 53.809", "Si 3.275 7.303 45.119", "Ti 3.286 3.493 46.693", "Ti 6.396 9.319 47.591", "Si 4.863 7.365 47.961", "Si 5.550 8.302 45.435", "Si 4.810 5.459 46.346", "Si 4.119 4.511 48.865", "Ti 4.118 0.705 50.448", "Ti 7.239 6.525 51.347", "Si 5.713 4.567 51.712", "Si 6.406 5.512 49.178", "Si 5.650 2.665 50.099", "Si 4.971 1.762 52.580", "Ti 4.974 9.505 54.163", "Si 7.246 2.762 52.907", "Si 6.501 11.466 53.809", "Si 7.130 4.407 45.114", "Ti 7.136 0.609 46.689", "Ti 2.547 6.431 47.596", "Si 1.015 4.475 47.964", "Si 1.702 5.410 45.439", "Si 0.962 2.573 46.343", "Si 0.269 1.625 48.862", "Ti 0.267 9.369 50.447", "Ti 3.392 3.637 51.346", "Si 1.864 1.679 51.710", "Si 2.554 2.623 49.178", "Si 1.802 11.325 50.098", "Si 1.121 10.423 52.580", "Ti 1.124 6.618 54.163", "Si 3.396 11.424 52.907", "Si 2.651 8.579 53.809"]}, "notes_on_the_results": {"warnings": ["A form of the main sites' sort that r²SCAN puts up to 0.1 eV lower was set aside, in which an atom beside Te bonds to one beside its copy in the next cell. Where such forms were tried in a wider cell of bulk-like Si, they didn't survive."]}, "run_times": ["r²SCAN relaxation in our DFT code, 42 runs (254 to 255 atoms): 307 to 1,101 s each on 16 vCPUs (AMD EPYC, Intel Xeon).", "search of the dopant's sites with the learned potential PET-MAD (254 atoms): 974 s on 16 vCPUs (Intel Xeon).", "r²SCAN single point in our DFT code, 15 runs (2 to 254 atoms): 3 to 870 s each on 16 vCPUs (AMD EPYC).", "r²SCAN single point in our DFT code, 15 runs (254 to 508 atoms): 361 to 952 s each on 32 vCPUs (AMD EPYC).", "HSE06 single point in our DFT code, 10 runs (254 atoms): 150 to 558 s each on 32 vCPUs (AMD EPYC).", "r²SCAN relaxation in our DFT code, 5 runs (508 atoms): 798 to 1,067 s each on 32 vCPUs (AMD EPYC).", "r²SCAN band edges of a bulk crystal in our DFT code, 2 runs (2 atoms): 5 s each on 16 vCPUs (AMD EPYC).", "HSE06 band edges of a bulk crystal in our DFT code (2 atoms): 7 s on 16 vCPUs (AMD EPYC)."]}